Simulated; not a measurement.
{"formula": "VRu3Ga2", "space_group": "P4/mmm", "property": "optical response and colour of a metal", "method": {"name": "r²SCAN", "program": "dft", "known_error": "In our tests on 21 metals, its reflectance near 633 nm missed the measured one by 4 percentage points in the median, but by 19 to 28 in copper, TiN and AuAl₂, and in an earlier test by 38 in VN."}, "notes": ["The spectrum is that of independent particles, without local fields or spin–orbit coupling. The free electrons' damping isn't calculated, but taken as 0.1 eV. The transitions between bands are smeared by 0.1 eV, and their lifetimes, which would smooth peaks and dips, are left out.", "A reflectance is a flat surface's at normal incidence, and the colour is that of its mirror reflection in daylight. They and ε are means over polarisations. The film is free-standing and has that mean ε, and the sunlight is AM1.5G. The sphere is far smaller than the wavelength, and a value for a range is a mean over photon energy.", "The lowest plasmon is taken as the first energy at which ε₁ rises through zero with an ε₂ under 2, or under 5 if that zero is sharp. The strongest peak of energy loss can lie far higher. Over 8 eV ε₁ often grazes zero, so the plasmon can be many eV wide, and another zero could have counted. Its energy hasn't been tested against measurement."], "values": {"unscreened_plasma_energy_of_free_electrons_eV": 4.38, "least_unscreened_plasma_energy_over_polarisations_eV": 3.52, "polarisation_of_plasmon_and_onset": "across c", "lowest_plasmon_eV": 20.19, "interband_onset_eV": null, "reflectance_percent": {"450 nm": 60, "550 nm": 59, "633 nm": 57, "650 nm": 56}, "permittivity_at_633_nm": {"ε1": 18, "ε2": 33}, "interband_ε2": {"0.5 eV": 29, "0.75 eV": 24, "1 eV": 16, "1.25 eV": 19, "1.5 eV": 23, "2 eV": 34, "3 eV": 24, "5 eV": 9.1}, "colour_CIELAB": {"L*": 81, "a*": 0, "b*": 0, "C*": 1}, "sunlight_absorbed_by_an_opaque_piece_percent": 43, "daylight_through_a_10_nm_film_percent": 12, "width_of_hyperbolic_range_eV": 0.0, "absorption_of_a_small_sphere_in_water_um2_per_um3": {"400 to 700 nm": 8.3, "700 to 1350 nm": 4.1}, "mean_interband_ε2_from_800_to_2500_nm": 21}, "structure": {"cell": {"a": 3.005, "c": 8.922}, "sites": [["V", "1a", 0, 0, 0], ["Ru", "1d", 0.5, 0.5, 0.5], ["Ru", "2h", 0.5, 0.5, 0.1613], ["Ga", "2g", 0, 0, 0.336]], "relaxed_in": "r²SCAN", "starting_structure": "a calculated one from the Alexandria database"}, "ground_state": {"method": "r²SCAN", "program": "dft", "energy_above_hull_meV_per_atom": 46, "magnetic_order": "none"}, "notes_on_the_results": {"notes": ["The free electrons' plasma energy is 4.38 eV (4.7 across c and 3.5 along c). The plasmon is given for light polarised across c, where the crystal conducts best. That polarisation's ε₁ first rises through zero at 0.98 eV, but with an ε₂ of 14 that is too damped to count as a plasmon. The lowest zero that is sharp, or has little loss, is the plasmon at 20.19 eV. By axis, the lowest plasmons are: none under 8 eV (a zero at 0.98 eV is too damped) across c and 6.32 eV (a zero at 0.53 eV is too damped) along c.", "Up to 8 eV, the mean ε₂ of the transitions between bands has a local peak of 36 at 2.1 eV. For light polarised across c, the ε₂ of the transitions between bands is already over 1 at 0.3 eV, the lowest energy that is looked at, so no onset is given. A clear window, in which it stays under 1 just above the plasmon, is looked for only where the plasmon lies under 5 eV.", "At 633 nm, depending on the polarisation, it reflects 56% across c and 60% along c, a contrast of 4 points.", "Between 0.5 and 5 eV, a small sphere of it in water absorbs with its most prominent peak at 0.95 eV, where its cross-section for each volume is 5.8 μm² per μm³ and ε is −2.7 + 14i for the polarisation that absorbs most. By 5 eV that cross-section has risen further, to 56. The sphere's plasmon needs ε₁ near −3.5 and a small ε₂.", "From 2.90 eV to 3.99 eV, ε₁ is negative for one polarisation and positive for another, and that is the widest of several such stretches. But to count as hyperbolic it has to be larger in size than ε₂ in both, and no such range is 0.05 eV wide. Within that stretch it comes nearest at 3.68 eV, where ε is −5.0 + 16i across c and 4.3 + 18i along c."]}, "run_times": {"this_property": ["r²SCAN single point with independent-particle optics (6 atoms, 726 k-points, 363-point k-mesh for the optics, 90 bands, k·p interpolation between the k-points): 36 s on 4 vCPUs (AMD EPYC)."]}}